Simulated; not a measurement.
{"formula": "Sr2SnTe4", "space_group": "Ama2", "property": "band gap under pressure", "method": {"name": "r²SCAN+rVV10, from cells of slightly less and more volume with the shape and atoms relaxed, at 0 K", "program": "dft", "known_error": "In our tests of r²SCAN on nine mostly stiff crystals without moments, the gap's dE/d ln V was on average 1.0 eV from the measured one and its dE/dP 7 meV per GPa, though a soft crystal's error per GPa can be many times that."}, "notes": ["The slopes leave out spin–orbit coupling, which can change them.", "The remaining notes are on the crystal's structure and ground state.", "Without spin–orbit coupling, a narrow gap in r²SCAN+rVV10 of a compound of Sb, Te, Hg or Tl can be too wide as well as too narrow.", "With spin–orbit coupling a gap in r²SCAN+rVV10 is usually too narrow, so it needn't be nearer the real one than the gap without."], "structure": {"cell": {"a": 11.284, "b": 11.349, "c": 8.068}, "sites": [["Sr", "4a", 0, 0, 0], ["Sr", "4b", 0.25, 0.2034, 0.4517], ["Sn", "4b", 0.25, 0.2764, 0.9721], ["Te", "4b", 0.25, 0.0628, 0.8021], ["Te", "4b", 0.25, 0.4452, 0.7276], ["Te", "8c", 0.0482, 0.2786, 0.1645]], "relaxed_in": "r²SCAN+rVV10", "starting_structure": "a guess, made by putting other elements into another crystal's structure, and relaxing or resizing it with learned potentials"}, "values": {"gap_slope_with_pressure_meV_per_GPa": null, "gap_slope_with_log_volume_eV": null, "least_direct_gap_slope_with_log_volume_eV": 2.2, "hydrostatic_bulk_modulus_GPa": 23.8}, "ground_state": {"method": "r²SCAN+rVV10", "program": "dft", "energy_above_hull_meV_per_atom": 48, "band_gap_eV": 1.13, "band_gap_with_spin_orbit_eV": 0.99, "magnetic_order": "none"}, "notes_on_the_results": {"notes": ["With 2% less and more volume (steps of 0.02 in ln V), and the shape and atoms relaxed, the pressure changes by +0.50 and −0.46 GPa, which is a bulk modulus of 23.8 GPa. Each 1% of volume changes a by 0.34%, b by 0.50% and c by 0.15%.", "The r²SCAN+rVV10 gap changes by −38 meV when squeezed and by +26 meV when stretched. Those make no single slope, as the top of the valence bands moves to another k-point when squeezed. The squeezed side alone gives a dE/d ln V of 1.88 eV and the stretched side 1.32, and neither counts as a result.", "The least direct gap changes by −45 meV when squeezed and by +43 meV when stretched, so its dE/d ln V is 2.20 eV and its dE/dP is −92.2 meV per GPa."]}, "run_times": {"this_property": ["r²SCAN+rVV10 relaxation in a fixed cell, 6 runs (14 atoms, 96 k-points): from 20 s (3 steps) to 50 s (4 steps) on 16 vCPUs, summing to 3.7 min.", "r²SCAN+rVV10 single point with band energies, 3 runs (14 atoms, 18 k-points): from 9 s (bands at 29 k-points) to 16 s (bands at 24 k-points) on 16 vCPUs, summing to 41 s.", "Together these used 70 vCPU-minutes."]}}